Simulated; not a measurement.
{"title": "The residual resistivity of CoSi2 (fluorite) with Cl on sites of Co, 2.9 for each 100 of all its sites, which is 9% of its Co sites", "composition, at.%": {"Co": 30.4, "Si": 66.7, "Cl": 2.9}, "the perfect crystal": "CoSi2 (fluorite), Fm-3m (225)", "series": ["The residual resistivity of CoSi2 (fluorite) with Cl on sites of Co", "The residual resistivity of CoSi2 (fluorite) with defects, about 3 for each 100 of all the crystal's sites", "The residual resistivity of silicides with Cl on sites of the other element, about 3 for each 100 of all the crystal's sites"], "method": "The Kubo–Greenwood formula, summed by our own script on the levels and velocities of plane-wave PAW DFT in VASP 6.6.1, in r²SCAN, PBEsol and LDA, all on structures that PBEsol relaxed at 400 eV on 2×2×2 k-points. Each method has one self-consistent run on each cell, on 8 other inequivalent k-points, at 400 eV, with a Gaussian smearing of 0.1 eV and the PBE PAW datasets Si, Cl and Co. These cells have no spin, since PBEsol, begun with parallel moments, had kept none over 0.15 μB by the end of its relaxation, though its iterations can lose weak ones. A periodic cell conducts perfectly by itself, so each one's conductivity, as a mean over directions, was summed with an added scattering rate η of 0.1 to 0.5 eV (a Lorentzian's half width), and fitted to 1/(ρ + aη) + cη. The result is the cells' mean ρ, and the extrapolation is our own. The atoms are at rest, so it leaves out phonons, as well as grain boundaries, surfaces, spin–orbit coupling and localisation beyond the cell.", "structures found by": "Three supercells of different shapes each had 69 Co and 138 Si sites. In each, 6 random Co atoms were replaced by Cl. Each cell was shaken and relaxed on the learned potential PET-MAD, and PBEsol then relaxed its atoms and its cell. The disorder is frozen in, and wasn't annealed. We didn't calculate whether the crystal would hold so much, or would hold it in this form, so a real film may instead have other defects, clusters or a second phase.", "our tests": "We compared about 680 of our results with about 3 defects for each 100 sites, in PBEsol, with the dilute limit by another method and program, which they needn't match exactly. In hosts with ample carriers, about 530 defects with no spin gave a median of 0.99 times that limit, with four fifths between 0.78 and 1.22 times, and all between 0.3 and 2.5. Another 70 weak scatterers, whose limit is under 5 µΩ·cm, gave 0.8 to 2.3 times, and 34 that were run with spin 0.2 to 1.9. In semimetals and other hosts with few carriers, 46 gave 0.1 to 3.3 times. That leaves out the cases that we call unresolved and ten whose guests lay in another place, and no larger amount was compared. The functionals share these errors, so their spread is no bound on them.", "lab check": "This method narrowly passed its lab check on crystals. r²SCAN (or PBEsol, for three with moments) was off by a factor of 1.32 on average, where our limit for passing is 1.35, against the measured residual resistivities of 21 crystals with 2 to 26% of vacancies or solutes. It gave 0.6 to 1.3 times the measured value, but 3.5 times for one nitride whose perfect crystal is unstable. It put in the right order all ten pairs that differ only in amount, and whose measured values differ by over 20%. None had interstitials or exchanged atoms, and none was of NiAl, TiN, Ru, Mo, Rh or Ir.", "doubts": ["Some of these results are doubtful; see the notes after them."], "results": {"r²SCAN": {"the residual resistivity, in µΩ·cm": 81.0, "the same from each cell alone, µΩ·cm": [76.5, 83.9, 82.4], "the same from η of 0.2 to 0.6 eV, µΩ·cm": 86.7, "the same for the perfect crystal, which should give zero, µΩ·cm": 0.3, "states at the Fermi level, per eV and atom": 0.21, "the perfect crystal's states there": 0.31}, "PBEsol": {"the residual resistivity, in µΩ·cm": 78.9, "the same from each cell alone, µΩ·cm": [77.8, 80.5, 78.3], "the same from η of 0.2 to 0.6 eV, µΩ·cm": 84.4, "the same for the perfect crystal, which should give zero, µΩ·cm": 0.4, "states at the Fermi level, per eV and atom": 0.24, "the perfect crystal's states there": 0.34}, "LDA": {"the residual resistivity, in µΩ·cm": 77.9, "the same from each cell alone, µΩ·cm": [77.4, 79.5, 76.9], "the same from η of 0.2 to 0.6 eV, µΩ·cm": 83.4, "the same for the perfect crystal, which should give zero, µΩ·cm": 0.4, "states at the Fermi level, per eV and atom": 0.24, "the perfect crystal's states there": 0.34}}, "the methods' range, as % of their mean": 4, "the resistivity over the number of defects for each 100 of all the sites, µΩ·cm": {"r²SCAN": 28, "PBEsol": 27, "LDA": 27}, "each element's rough share of the states at the Fermi level within the atoms' spheres, in r²SCAN, %": {"Co": 72, "Si": 26, "Cl": 2}, "the relaxed cells, in PBEsol": {"density, g/cm³": 4.84, "the perfect crystal's density, g/cm³": 5.09, "swelling over the perfect crystal with as many sites, % by volume (unsure by 0.5 points or more)": 3.4, "the largest principal strain of any cell against the perfect crystal, at equal volumes, % (unsure by up to 2 points)": 0.8, "rms move of the atoms from their sites, Å": 0.2, "shortest and typical distance from an atom of the first element to the nearest of the second, Å": {"Cl–Cl": [3.02, 4.76], "Cl–Co": [3.05, 3.45], "Cl–Si": [2.14, 2.34], "Co–Co": [3.67, 3.74], "Co–Si": [2.18, 2.23], "Si–Si": [2.4, 2.55]}}, "the first cell": {"vectors, Å": [[5.412, -8.078, 8.11], [-10.702, -7.998, -2.704], [8.078, -8.077, -10.786]], "atoms, Å": [["Si", 1.61, -14.54, -9.19], ["Si", 4.03, -12.0, -6.69], ["Si", 4.08, -12.06, -9.35], ["Si", 6.66, -9.38, -6.73], ["Si", 6.7, -9.38, -9.42], ["Si", -1.49, -14.55, -9.22], ["Si", 1.31, -17.38, -6.63], ["Si", 3.88, -14.56, -3.82], ["Si", 3.88, -14.54, -6.82], ["Si", 6.73, -12.02, -4.01], ["Si", 6.73, -12.02, -6.68], ["Si", -1.34, -17.39, -6.66], ["Si", -1.53, -17.58, -9.23], ["Si", 1.31, -14.71, -6.62], ["Si", 3.91, -17.64, -3.82], ["Si", 6.77, -14.76, -1.27], ["Si", 6.94, -14.59, -3.81], ["Si", 9.42, -12.1, -1.32], ["Si", 9.37, -12.08, -4.0], ["Si", 1.34, -17.44, -3.99], ["Si", 6.8, -17.45, -1.26], ["Si", 4.03, -6.72, -6.75], ["Si", 9.45, -14.77, -1.3], ["Si", 1.41, -20.13, -1.31], ["Si", 1.41, -20.13, -3.93], ["Si", 4.12, -17.45, -1.28], ["Si", -1.29, -12.02, -9.42], ["Si", 1.38, -9.38, -6.73], ["Si", -1.29, -14.75, -6.68], ["Si", 1.36, -12.05, -4.02], ["Si", 1.39, -12.05, -6.71], ["Si", 4.06, -9.38, -4.05], ["Si", 4.05, -9.37, -6.72], ["Si", -4.0, -14.73, -6.73], ["Si", -4.04, -14.74, -9.42], ["Si", -1.3, -12.06, -6.74], ["Si", 1.34, -14.77, -3.99], ["Si", 4.08, -12.06, -1.35], ["Si", 4.08, -12.01, -4.01], ["Si", 6.74, -9.4, -1.34], ["Si", 6.73, -9.4, -4.0], ["Si", -1.32, -14.75, -4.02], ["Si", 1.43, -17.46, -1.33], ["Si", 4.13, -14.78, 1.3], ["Si", 4.13, -14.8, -1.3], ["Si", 6.76, -12.1, 1.33], ["Si", 6.75, -12.09, -1.31], ["Si", -1.29, -17.44, -1.39], ["Si", -1.3, -17.44, -3.99], ["Si", 1.42, -14.78, -1.36], ["Si", 6.8, -14.78, 1.38], ["Si", -6.66, -12.12, -6.77], ["Si", 9.45, -12.14, 1.38], ["Si", -3.93, -9.4, -6.78], ["Si", -3.94, -12.1, -6.77], ["Si", -1.3, -9.46, -4.15], ["Si", -1.26, -9.41, -6.77], ["Si", 1.42, -6.72, -4.07], ["Si", -1.27, -12.12, -4.06], ["Si", 1.45, -9.39, -1.36], ["Si", 1.4, -9.4, -4.06], ["Si", 4.06, -6.75, -1.37], ["Si", 4.07, -6.75, -4.03], ["Si", -3.95, -12.12, -4.09], ["Si", -1.29, -14.77, -1.38], ["Si", 1.5, -12.13, 1.3], ["Si", 1.48, -12.14, -1.39], ["Si", 4.09, -9.38, 1.33], ["Si", 4.08, -9.4, -1.34], ["Si", -3.96, -14.74, -1.36], ["Si", -3.96, -14.76, -4.04], ["Si", -1.28, -12.16, -1.34], ["Si", 1.49, -14.78, 1.28], ["Si", 4.26, -11.92, 3.83], ["Si", 4.1, -12.09, 1.3], ["Si", 6.57, -9.63, 3.85], ["Si", 6.75, -9.42, 1.33], ["Si", -1.08, -14.61, 1.15], ["Si", 1.41, -4.1, -4.05], ["Si", -6.46, -9.6, -3.98], ["Si", -1.03, -17.68, 1.14], ["Si", -4.14, -6.89, -4.3], ["Si", -3.9, -9.48, -4.13], ["Si", -1.36, -6.72, -1.43], ["Si", -1.12, -6.89, -4.28], ["Si", 1.38, -4.11, -1.37], ["Si", -3.98, -12.08, -1.39], ["Si", -0.95, -9.67, 1.6], ["Si", -0.97, -9.72, -1.67], ["Si", 1.33, -6.74, 1.29], ["Si", 1.37, -6.74, -1.36], ["Si", -6.64, -12.09, -1.45], ["Si", -6.63, -12.14, -4.09], ["Si", -4.06, -9.44, -1.55], ["Si", -1.21, -12.08, 1.33], ["Si", 1.45, -9.31, 4.09], ["Si", 1.47, -9.38, 1.32], ["Si", 3.84, -6.86, 3.82], ["Si", 4.06, -6.73, 1.3], ["Si", -3.76, -11.78, 1.14], ["Si", -1.18, -14.61, 4.14], ["Si", -4.17, -3.82, -1.14], ["Si", 1.19, -11.83, 3.82], ["Si", 4.05, -9.36, 6.76], ["Si", 4.02, -9.4, 4.08], ["Si", -4.17, -14.48, 3.96], ["Si", -4.0, -14.68, 1.39], ["Si", -1.31, -12.08, 4.09], ["Si", 1.21, -1.52, -1.26], ["Si", -6.47, -6.58, -1.47], ["Si", -6.58, -9.47, -1.5], ["Si", 4.18, -14.85, -9.41], ["Si", -3.9, -7.0, -1.16], ["Si", 6.71, -12.06, -9.37], ["Si", -1.19, -3.82, -1.18], ["Si", -9.49, -9.51, -1.46], ["Si", -4.05, -9.29, 1.46], ["Si", 6.9, -14.61, -6.8], ["Si", -1.26, -6.55, 1.5], ["Si", 9.35, -12.15, -6.72], ["Si", 1.28, -4.09, 1.29], ["Si", 1.55, -17.52, -9.18], ["Si", 4.2, -20.14, -6.54], ["Si", 6.97, -17.62, -3.82], ["Si", -1.17, -9.49, 4.04], ["Si", 9.48, -14.75, -4.01], ["Si", 1.36, -6.67, 4.08], ["Si", 1.19, -19.9, -6.52], ["Si", -7.01, -11.73, 0.98], ["Si", 3.9, -17.61, -6.83], ["Si", 6.78, -20.19, -3.98], ["Si", 4.03, -9.38, -9.42], ["Si", 9.52, -17.39, -4.01], ["Si", 12.1, -14.8, -1.29], ["Si", 12.09, -14.86, -3.84], ["Si", 4.11, -20.16, -3.98], ["Si", -1.43, -14.62, -12.23], ["Si", 1.4, -12.02, -9.42], ["Cl", 0.05, -16.04, -10.63], ["Cl", 5.36, -16.11, -5.29], ["Cl", -2.44, -16.3, 2.57], ["Cl", -2.69, -5.15, -2.93], ["Cl", -1.99, -8.7, -0.02], ["Cl", -5.74, -12.92, 2.28], ["Co", 2.82, -13.51, -10.79], ["Co", 5.4, -10.73, -10.79], ["Co", 0.01, -18.7, -8.09], ["Co", 2.71, -16.07, -7.96], ["Co", 5.4, -13.43, -7.99], ["Co", 8.09, -10.73, -8.08], ["Co", 2.75, -18.8, -5.36], ["Co", 8.07, -13.44, -5.34], ["Co", 5.47, -18.8, -2.7], ["Co", 8.11, -16.1, -2.68], ["Co", 10.81, -13.43, -2.67], ["Co", -2.62, -13.43, -10.77], ["Co", -2.64, -16.06, -8.08], ["Co", 0.06, -13.4, -8.1], ["Co", 2.72, -10.72, -8.07], ["Co", 5.38, -8.06, -8.1], ["Co", 0.03, -16.08, -5.34], ["Co", 2.73, -13.41, -5.33], ["Co", 5.4, -10.73, -5.37], ["Co", 0.07, -18.79, -2.66], ["Co", 2.77, -16.12, -2.69], ["Co", 5.42, -13.44, -2.68], ["Co", 8.08, -10.75, -2.65], ["Co", 5.47, -16.13, 0.02], ["Co", 8.11, -13.43, 0.03], ["Co", -5.33, -13.41, -8.1], ["Co", -2.63, -10.72, -8.1], ["Co", -2.62, -13.42, -5.4], ["Co", 0.06, -10.75, -5.41], ["Co", 2.72, -8.05, -5.39], ["Co", -2.64, -16.08, -2.67], ["Co", 0.05, -13.44, -2.67], ["Co", 2.73, -10.71, -2.7], ["Co", 5.4, -8.07, -2.69], ["Co", 0.07, -16.11, 0.01], ["Co", 2.8, -13.46, -0.01], ["Co", 5.41, -10.73, 0.01], ["Co", 5.43, -13.43, 2.7], ["Co", 8.09, -10.78, 2.72], ["Co", -5.3, -10.77, -5.44], ["Co", -2.64, -8.04, -5.42], ["Co", -5.29, -13.41, -2.7], ["Co", -2.62, -10.77, -2.72], ["Co", -0.01, -8.02, -2.74], ["Co", 2.7, -5.4, -2.69], ["Co", -2.67, -13.41, 0.1], ["Co", 0.19, -10.84, -0.03], ["Co", 2.71, -8.04, -0.01], ["Co", 0.06, -13.43, 2.69], ["Co", 2.73, -10.71, 2.7], ["Co", 5.43, -8.02, 2.79], ["Co", 5.41, -10.77, 5.4], ["Co", -8.01, -10.69, -2.74], ["Co", -5.36, -8.01, -2.81], ["Co", -5.31, -10.55, -0.01], ["Co", -0.13, -5.42, -0.07], ["Co", -2.65, -10.7, 2.77], ["Co", -0.01, -8.03, 2.77], ["Co", 2.63, -5.37, 2.61], ["Co", -2.56, -13.49, 5.48], ["Co", 0.06, -10.72, 5.44], ["Co", 2.78, -7.97, 5.43], ["Co", -10.61, -8.01, -2.71]]}, "notes_on_the_results": {"doubts": ["In the relaxation up to 5 of a cell's atoms on sites moved by over 0.6 Å, so many of its defects may have changed their form, and the name says only how they began."]}, "run_times": ["relaxations with the learned potential PET-MAD, and not DFT, 4 runs (207 atoms): 48 to 133 s each on 4 vCPUs (AMD EPYC, Intel Xeon).", "PBEsol test for moments, in VASP, 4 runs (207 atoms): 1,793 to 2,524 s each on 32 vCPUs (AMD EPYC, Intel Xeon).", "PBEsol relaxation, in VASP, 7 runs (207 atoms): 639 to 4,192 s each on 32 vCPUs (AMD EPYC).", "r²SCAN single point with optical matrix elements, in VASP, 6 runs (207 atoms): 1,661 to 2,869 s each on 32 vCPUs (AMD EPYC, Intel Xeon).", "PBEsol single point with optical matrix elements, in VASP, 6 runs (207 atoms): 1,045 to 3,432 s each on 32 vCPUs (AMD EPYC, Intel Xeon).", "LDA single point with optical matrix elements, in VASP, 6 runs (207 atoms): 1,151 to 2,846 s each on 32 vCPUs (AMD EPYC, Intel Xeon)."]}